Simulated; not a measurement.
{"formula": "Ca8Ru3N8", "space_group": "C2/m", "property": "relaxed structure and formation energy", "method": {"name": "r²SCAN", "program": "dft", "known_error": "On compounds other than oxides and halides in our tests, it missed measured formation enthalpies by 0.06 eV per atom and volumes by 1.6% on average. Its competing phases and elements may have used any of our builds. Put on one zero, their energies agreed within 0.13 meV per atom in nine of ten, but about one magnetic run in fifty ended in another state."}, "notes": ["A learned potential took the relaxation's first steps, and DFT finished it. No distortion of lower symmetry was looked for, except any that an order of spins or orbitals brings, so the crystal may be unstable against one.", "The hull is built from a list of measured and predicted phases of these elements, in the same method. Most of those were relaxed by a learned potential and then loosely by DFT, which in a few left the potential's cell as it was.", "In our tests the cohesive energies of 22 transition metals missed by 0.4 eV per atom on average, and a compound carries its elements' errors in proportion.", "A label such as Ca1 counts that element's sites, in the structure's order.", "The formation energy is relative to fcc Ca, hcp Ru and N₂ molecules.", "Our list of phases has no other structure of this formula, so none was compared.", "Its gap is called direct or indirect in the zone of the magnetic cell, which is twice as large as the crystal's primitive cell and folds its bands.", "The calculation leaves out spin–orbit coupling, which is strong on Ru, and can change or remove the moments, and with them the order and any gap.", "r²SCAN can choose the wrong magnetic order, or give one to a crystal that really has none."], "caution": "Some of these results are doubtful; see the notes after them.", "structure": {"cell": {"a": 17.967, "b": 4.964, "c": 7.23, "beta": 104.99}, "sites": [["Ca", "4i", 0.0998, 0, 0.4661], ["Ca", "4i", 0.1643, 0, 0.9732], ["Ca", "4i", 0.3017, 0, 0.6958], ["Ca", "4i", 0.4773, 0, 0.2556], ["Ru", "2a", 0, 0, 0], ["Ru", "4i", 0.3121, 0, 0.287], ["N", "4i", 0.0261, 0, 0.7742], ["N", "4i", 0.2144, 0, 0.3292], ["N", "4i", 0.3288, 0, 0.0494], ["N", "4i", 0.4016, 0, 0.5077]], "relaxed_in": "r²SCAN", "before_relaxation": {"source": "a guess, made by putting other elements into a known structure and scaling its cell", "space_group": "C2/m", "cell": {"a": 18.107, "b": 5.069, "c": 7.217, "beta": 106.07}, "sites": [["Ca", "4i", 0.0928, 0, 0.4648], ["Ca", "4i", 0.1661, 0, 0.9694], ["Ca", "4i", 0.3006, 0, 0.6919], ["Ca", "4i", 0.4705, 0, 0.2423], ["Ru", "2a", 0, 0, 0], ["Ru", "4i", 0.3122, 0, 0.2935], ["N", "4i", 0.0296, 0, 0.7716], ["N", "4i", 0.2197, 0, 0.3315], ["N", "4i", 0.3226, 0, 0.0575], ["N", "4i", 0.3956, 0, 0.496]]}}, "values": {"formation_energy_eV_per_atom": -0.806, "energy_above_hull_meV_per_atom": 52, "cohesive_energy_eV_per_atom": 4.69, "band_gap_eV": 0.07, "gap_is_direct": false, "least_direct_gap_eV": 0.12, "density_g_per_cm3": 3.92, "volume_Å3_per_atom": 16.39, "magnetic_order": "antiferromagnetic", "kind_of_order_is_decided_in_this_method": true, "net_moment_μB_per_formula_unit": 0.0, "dimensions_of_bonding": 3, "is_polar": false, "nearest_neighbours_Å": {"Ru–N": 1.81, "Ca–N": 2.39}, "neighbours": {"Ca1 and Ca2": "5 N (4 at 2.47 to 2.53 and 1 at 2.86 to 2.87 Å) [distorted CaN₅ square pyramid]", "Ca3 and Ca4": "5 N at 2.39 to 2.71 Å [distorted CaN₅ square pyramid]", "Ru1": "2 N at 1.81 Å (180° apart)", "Ru2": "3 N (1 at 1.82, 1 at 1.86 and 1 at 1.95 Å) [RuN₃ trigonal plane]", "N1": "1 Ru at 1.81 Å and 5 Ca (4 at 2.47 to 2.53 and 1 at 2.87 Å)", "N2 and N3": "1 Ru at 1.82 to 1.86 Å and 5 Ca at 2.48 to 2.86 Å", "N4": "1 Ru at 1.95 Å and 5 Ca at 2.39 to 2.54 Å"}, "shortest_distances_of_other_pairs_Å": {"Ca–Ru": 3.01, "Ca–Ca": 3.39}, "lowest_mixture_of_other_formulas": [{"formula": "Ca3RuN3", "space_group": "Cmcm", "share_of_atoms": 0.983, "formation_energy_eV_per_atom": -0.874, "structure_is_from": "Alexandria"}, {"formula": "Ru", "share_of_atoms": 0.018}], "energy_above_that_mixture_meV_per_atom": 52}, "notes_on_the_results": {"notes": ["Through its 5 N, Ca1 shares edges with 7 Ca, and corners with 6 Ca (Ca–N–Ca 82 to 171°) and 5 Ru. Through their 5 N, Ca2 and Ca3 each share edges with 6 Ca and 1 Ru, and corners with 8 Ca (Ca–N–Ca 82 to 171°) and 3 Ru. Through its 5 N, Ca4 shares edges with 7 Ca and 1 Ru, and corners with 6 Ca (Ca–N–Ca 105 to 170°) and 3 Ru. Through its 2 N, Ru1 shares corners with 10 Ca. Through its 3 N, Ru2 shares edges with 3 Ca, and corners with 9 Ca.", "Calculated moments can open a gap as narrow as this crystal's in one that is really a metal, as r²SCAN's do in TaSe₂, though a real gap may also be wider."]}, "run_times": {"relaxation_and_ground_state": ["The learned potential PET-MAD, first guess at the structure, which DFT may not use (19 atoms): 22 s on 4 vCPUs (AMD EPYC).", "r²SCAN single point (19 atoms, 36 k-points, spin-polarised): 20 s on 4 vCPUs (AMD EPYC).", "r²SCAN single point, 19 runs: from 10 s (19 atoms, 135 k-points, light settings) to 2.3 min (38 atoms, 168 k-points, spin-polarised) on 16 vCPUs, summing to 11 min.", "r²SCAN relaxation, 3 runs (spin-polarised): from 80 s (19 atoms, 135 k-points, 9 steps) to 1.7 min (38 atoms, 72 k-points, 8 steps) on 16 vCPUs (AMD EPYC), summing to 4.6 min.", "r²SCAN single point with band energies, 3 runs (38 atoms, 168 k-points, spin-polarised): from 2.2 min (bands at 60 k-points) to 2.5 min (bands at 216 k-points) on 16 vCPUs (AMD EPYC), summing to 7.2 min.", "Together these used 6.2 vCPU-hours."]}}